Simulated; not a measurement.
{"formula": "La3SbSe2", "space_group": "Immm", "property": "electric field gradients and quadrupole couplings", "method": {"name": "r²SCAN+rVV10", "program": "dft", "known_error": "In our tests on 74 crystals, 83 quadrupole couplings of various elements lay typically 10% from the measured ones, and within 25% four times in five, though small ones can be far off."}, "notes": ["The gradients are for atoms at rest. Vzz is the tensor's principal value of largest size. A coupling is the size of eQVzz/h, for the isotope's tabulated quadrupole moment Q (Stone, IAEA, INDC(NDS)-0833, 2021). A site's number counts its element's sites in the structure's order.", "Spin–orbit coupling is left out, which can move the gradients at and beside Sb. In our tests it moved some heavy elements' by next to nothing, and Bi's in Bi₂Se₃ by over half."], "caution": "Some of these results are doubtful; see the notes after them.", "structure": {"cell": {"a": 4.418, "b": 6.254, "c": 13.18}, "sites": [["La", "2a", 0, 0, 0], ["La", "4i", 0, 0, 0.3269], ["Sb", "2d", 0.5, 0, 0.5], ["Se", "4j", 0.5, 0, 0.1645]], "relaxed_in": "r²SCAN+rVV10", "starting_structure": "a calculated one from the Alexandria database"}, "values": {"sites": {"La1": {"Vzz_1e21_V_per_m2": -8.09, "asymmetry": 0.06, "isotope": "139La", "quadrupole_coupling_size_MHz": 40.3, "highest_NQR_line_MHz": 8.63}, "La2": {"Vzz_1e21_V_per_m2": 5.11, "asymmetry": 0.21, "isotope": "139La", "quadrupole_coupling_size_MHz": 25.5, "highest_NQR_line_MHz": 5.43}, "Sb": {"Vzz_1e21_V_per_m2": 0.86, "asymmetry": 0.84, "Vzz_axis": "along c", "isotope": "121Sb", "quadrupole_coupling_size_MHz": 11.2, "highest_NQR_line_MHz": 3.05}, "Se": {"Vzz_1e21_V_per_m2": -1.05, "asymmetry": 0.8}}}, "ground_state": {"method": "r²SCAN+rVV10", "program": "dft", "energy_above_hull_meV_per_atom": 8, "magnetic_order": "none"}, "notes_on_the_results": {"notes": ["By Löwdin's projections, Sb's p orbital along the axis of Vzz holds 1.29 electrons, and the two across it 1.28 each on average. These counts move charge from anions to cations, so they compare only between sites with like neighbours, and to about 0.03 electron. In our tests an imbalance of under 0.2 electron followed the gradient poorly.", "At La1, La2 and Se, a coarser mesh of k-points may change the gradient by up to a quarter, or by 0.04 × 10²¹ V/m² where it is small.", "Where the asymmetry is near 1, Vzz's sign and axis say little."]}, "run_times": {"this_property": ["r²SCAN+rVV10 single point with electric field gradients, 2 runs (6 atoms): 16 s (1,080 k-points) and 18 s (2,560 k-points) on 16 vCPUs (AMD EPYC).", "r²SCAN+rVV10 single point (6 atoms, 480 k-points): 29 s on 4 vCPUs (AMD EPYC).", "Together these used 11 vCPU-minutes."]}}